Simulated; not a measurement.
{"step": "SiH2Cl2* → SiH2Cl* + Cl*", "covered_by": "acac*, 5 in the cell, or 3.4 a nm²", "abbreviations": {"acac": "acetylacetonate, C5H7O2"}, "face": "CoSi₂(111)", "about": "Part of a network of reactions for the thermal atomic layer deposition of CoSi2 on itself. The slab was cut from the crystal at rev-vdW-DF2's lattice (a = 5.349 Å), and is 10.7 Å thick, with its lowest 50% of atoms held and Si outermost. In rev-vdW-DF2 it had the lowest surface energy of 18 endings of 9 low-index faces that aren't polar, each in its smallest cell, at chemical potentials midway between those of the film's equilibria with its two neighbouring solids. In rev-vdW-DF2's tests of this slab with Cl, CO and an adatom, a finer k-mesh than the energies' moved an energy of adsorption by up to 0.02 eV (1.6%), a wider cell (where the site was the same) by 0.01 eV (1.2%), and more held layers by 0.09 eV (7.5%), where the percentages are of those energies' mean size.", "method": "Plane-wave PAW DFT in our DFT code. rev-vdW-DF2 made the structures and vibrations, from starts that learned potentials proposed, and r²SCAN+rVV10, optB88-vdW and RPBE are single points on those structures. optB88-vdW is close kin to rev-vdW-DF2, so their agreement shows little. RPBE has no dispersion, so it binds large fragments too weakly, to the slab and to each other. A star marks what is adsorbed. Energies are electronic, with no zero-point energy unless they say so. PET-MAD ran with D3 dispersion. The slab is Co48Si96, with its lowest 72 atoms held, in a cell of 1.49 nm² by 32.5 Å, with a dipole correction. Its k-mesh is 2×2 shifted for structures and 3×3 shifted for energies, which are extrapolated from a Gaussian smearing of 0.2 eV. Each energy had a search for lower electronic states. rev-vdW-DF2's also tested for a magnet, and the other methods have spin only where it found one. In a bond or a structure the slab's atoms are marked (s) and the layer's (l), and z is from the slab's highest atom under the layer alone. Atoms count as bonded within 1.22 times the sum of their covalent radii plus 0.1 Å, and hollows of different stacking aren't told apart. Wavenumbers are with the slab held still, so by the reduced mass the stretch of a bond to one of its atoms is too low, by up to about half where that atom is much the lighter. The layer is held still too, so the stretch of a heavy atom's bond to one of its light atoms can be several times too low. The layer's copies are spectators, and whatever the equation names is added to them. Every structure has that same count, which stay whole on the slab but are arranged anew, and its energy is taken against the layer alone, as its own search arranged it, which needn't be the lowest way. What is added can squeeze the spectators into the rest of a small cell, which can cost more than on a wide face at this coverage. Only a metal atom that is added, bare or in a complex, may bond to spectators, and not if one of its ligands is their like. Any other bond to one counts as another species, and so as another step. Whether such a layer would form, or last at a process's temperature, isn't tested here. Each reactant and product is at its lowest found, in a cell of its own with the whole layer. But SiH2Cl2* was sought by landing the free molecule, so a lower form may lie behind a barrier. A path may pass through such a form, and the values still count from the given one.", "the_layer_alone_in_rev-vdW-DF2": {"copies_by_their_bonds": {"O to 1 Si (×2)": 5}}, "search": "The learned potential PET-MAD began 18 scans and 40 guesses with the bonds half made, tried tops in 80 further arrangements of the spectators, and refined the lowest. DFT tried 2 of its lowest paths, and a lower one may exist. Moves between sites, of the spectators too, are taken to be faster than the step.", "known_errors": ["Against 15 barriers of small molecules on Ru, Rh, Ir and NiAl, derived from measurements (three are those of functionals that match molecular beams, one of them RPBE), the mean absolute error was 0.41 eV (46% of the mean size) in rev-vdW-DF2, 0.50 (55%) in r²SCAN+rVV10, 0.35 (39%) in optB88-vdW and 0.16 (18%) in RPBE. On average rev-vdW-DF2 put the 7 from the gas 0.56 eV (77%) too low, the 5 splittings on the surface 0.29 eV (31%) too low and the 3 recombinations 0.28 eV (22%) too high. In rev-vdW-DF2, 29 differences between them of over 0.2 eV (0.87 on average) were 58% off, and 86% had the right sign. So rev-vdW-DF2 missed our pass mark (0.2 eV and 25%, with differences under 50% off and 85% right in sign). RPBE met it. Trends between faces are barely tested. No measured case had a halogen, a precursor or a large ligand, or was on Mo or a silicide.", "That check is of clean faces. Among spectators only two values were checked, water's binding among O on Ru and CO's barrier to burning among O on Rh (with 0.44 of a layer, against the measured 0.5), and the mean absolute error was 0.18 eV (20% of the mean size) in rev-vdW-DF2, 0.33 (37%) in r²SCAN+rVV10, 0.18 (21%) in optB88-vdW and 0.27 (30%) in RPBE. These are too few for a pass.", "A lower arrangement may exist. A fragment that is no step's reactant has seldom had such a start.", "Of 161 random states and tops on covered faces, a search twice as long from another seed found one lower by over 0.1 eV for 29 (18%), by 1.12 eV at most, and only a higher one for 25. It found one for 1 of the 2 that had none.", "In 14 random cases with no spin in the narrower cells, VASP's r²SCAN+rVV10 gave the saddles' heights over their two ends within 0.008 eV of this program's on average (1.0% of their mean size), and 0.04 eV at worst."], "outcome": "The top is a saddle that was converged on DFT's forces, with a negative curvature along its mode. DFT relaxations from its two sides gave the structures before and after it. Those could stop at 0.05 eV/Å, so either may be a shelf and no true minimum.", "top_above_the_reactants_eV": {"covered": {"rev-vdW-DF2": 1.24, "r²SCAN+rVV10": 0.99, "optB88-vdW": 1.3, "RPBE": 2.05, "range": "1.06 eV, 76% of their mean size (0.31 eV without RPBE)"}, "clean": {"rev-vdW-DF2": 0.79, "r²SCAN+rVV10": 0.86, "optB88-vdW": 0.88, "RPBE": 1.01}}, "top_above_the_free_molecule_eV": {"covered": {"r²SCAN+rVV10": 0.73, "optB88-vdW": 0.94, "RPBE": 2.19, "signs": "agree"}, "clean": {"rev-vdW-DF2": 0.44, "r²SCAN+rVV10": 0.49, "optB88-vdW": 0.43, "RPBE": 1.19}}, "top_above_the_products_eV": {"covered": {"rev-vdW-DF2": 2.68, "r²SCAN+rVV10": 4.58, "optB88-vdW": 1.83, "RPBE": 1.83, "range": "2.75 eV, 101% of their mean size (2.75 eV without RPBE)"}, "clean": {"rev-vdW-DF2": 1.54, "r²SCAN+rVV10": 1.83, "optB88-vdW": 1.47, "RPBE": 1.41}}, "reaction_energy_eV": {"covered": {"r²SCAN+rVV10": -3.59, "optB88-vdW": -0.53, "RPBE": 0.22, "signs": "differ, but only by RPBE's"}, "clean": {"rev-vdW-DF2": -0.74, "r²SCAN+rVV10": -0.97, "optB88-vdW": -0.59, "RPBE": -0.4}}, "rates": {"about": "By transition-state theory, at kT/h over the highest in free energy of the top and the two sides, with no tunnelling, diffusion or count of equivalent paths. Where two fragments meet, a constant is per site, and is to be multiplied by both coverages. The adsorbate's atoms vibrate harmonically on a rigid slab, with imaginary modes and those under 50 cm⁻¹ raised to that, which understates the entropy of what is loosely bound. They leave out the layer's own vibrations and the entropy of its arrangements.", "°C": [200, 300, 400], "forward": {"rev-vdW-DF2_zero_point_change_to_the_top_eV": -0.07, "rev-vdW-DF2_prefactor_over_the_top_at_300_°C_per_s": "9.3e+11", "log10_rate_constant_per_s": {"rev-vdW-DF2": [-0.6, 1.6, 3.2], "r²SCAN+rVV10": [2.1, 3.8, 5.1], "optB88-vdW": [-1.2, 1.1, 2.8], "RPBE": [-9.3, -5.5, -2.9], "range": [11.4, 9.3, 8.0], "range_without_RPBE": [3.3, 2.7, 2.3]}}, "backward": {"rev-vdW-DF2_zero_point_change_to_the_top_eV": -0.06, "rev-vdW-DF2_prefactor_over_the_top_at_300_°C_per_s": "3.0e+13", "log10_rate_constant_per_s": {"rev-vdW-DF2": [-14.5, -9.5, -6.1], "r²SCAN+rVV10": [-34.8, -26.3, -20.3], "optB88-vdW": [-5.4, -2.1, 0.3], "RPBE": [-5.4, -2.1, 0.3], "range": [29.4, 24.2, 20.6], "range_without_RPBE": [29.4, 24.2, 20.6]}}, "from_the_gas": {"about": "Of an ideal gas that is trapped at every collision, and then either leaves or takes this step, on 15 sites a nm². It assumes a free way to where the path begins, which may be a ready hole in the layer, so the real chance may be orders of magnitude lower.", "collisions_per_site_and_s_at_10_Pa": [8000.0, 7300.0, 6700.0], "log10_chance_per_collision_if_the_way_in_is_free": {"rev-vdW-DF2": [-14.1, -12.1, -10.7], "r²SCAN+rVV10": [-11.4, -9.9, -8.8], "optB88-vdW": [-13.5, -11.7, -10.3], "RPBE": [-26.9, -22.7, -19.7], "range": [15.5, 12.8, 10.9], "range_without_RPBE": [2.7, 2.2, 1.9]}}}, "in_rev-vdW-DF2": {"apart": {"SiH2Cl2*": "it lies clear of the slab", "Cl*": "Cl to 1 Si", "SiH2Cl*": "Si to 1 Si"}, "along_the_path": {"before": {"eV_against_the_top_on_the_structures_mesh": -1.27, "parting_Cl1–Si2_Å": 2.06, "bonded": "it lies clear of the slab"}, "top": {"eV_against_the_top_on_the_structures_mesh": 0.0, "parting_Cl1–Si2_Å": 2.55, "bonded": "Cl to 1 Si"}, "after": {"eV_against_the_top_on_the_structures_mesh": -0.38, "parting_Cl1–Si2_Å": 4.2, "bonded": "Cl to 1 Si"}}, "at_the_top": {"bonds_to_the_slab_Å": {"Cl1–Si(s)": [2.36]}, "own_bonds_Å": {"Cl1–Si2": 2.55, "Si2–H3": 1.51, "Si2–H4": 1.5, "Si2–Cl5": 2.15}, "bader_charge_e": -0.7, "bader_charges_e": {"Cl1": -0.64, "Si2": 1.98, "H3": -0.65, "H4": -0.65, "Cl5": -0.75}, "work_function_eV": {"the_layer_alone": 2.79, "with_it": 3.53}, "moment_of_the_cell_μB": 0.79, "wavenumbers_cm-1": "126i 37 52 90 106 114 149 167 328 422 681 739 890 2028 2100", "to_the_nearest_spectators_Å": ["Si2–H(l) 2.53", "Cl1–H(l) 2.72", "Cl1–C(l) 3.12"], "structure_Å": "Cl1 0.00 0.00 2.12; Si2 -0.33 -0.52 4.59; H3 1.10 -0.69 5.04; H4 -0.88 -1.91 4.51; Cl5 -1.28 0.24 6.36; Si(s) 0.26 -0.04 -0.23; H(l) -0.38 1.89 3.82; H(l) 2.41 0.41 3.31; C(l) 1.73 -2.59 2.01"}}, "notes": ["Some of the clean face's values are from a cell of another width.", "In RPBE the reactant lies above the free molecule at this structure, so barriers and rates from that state mean little there."], "doubts": ["Some of these results are doubtful; see the notes after them."], "notes_on_the_results": {"doubts": ["In rev-vdW-DF2 1 of 5 starts of SiH2Cl2* didn't stay as they were. The lowest of those bonded to a spectator, or changed or pushed off one, 0.12 eV below the given state, which may be short-lived.", "Cl*, with the layer, moves an atom of the slab by about 0.99 Å, so it doesn't simply lie on the face as that was cut.", "SiH2Cl*, with the layer, moves an atom of the slab by about 0.9 Å, so it doesn't simply lie on the face as that was cut.", "The top, with the layer, moves an atom of the slab by about 0.85 Å, so it doesn't simply lie on the face as that was cut.", "Past the top one product has yet to bond to the surface. DFT didn't follow the rest of the way, so the barrier may be too low."]}, "run_times": ["a search for a fragment's layers with the learned potential PET-MAD (270 atoms): 12,859 s on 16 vCPUs (AMD EPYC).", "anneals by molecular dynamics, and relaxations with a learned potential, and not DFT (214 atoms): 112 s on one shared H100.", "relaxations with a learned potential, and not DFT (214 atoms): 5 s on one shared H100.", "rev-vdW-DF2 relaxation of a slab in our DFT code, 5 runs (214 atoms): 685 to 2,019 s each on 16 vCPUs (AMD EPYC, Intel Xeon).", "rev-vdW-DF2 single point on a slab in our DFT code, with a search for lower electronic states, 3 runs (214 to 219 atoms): 589 to 1,241 s each on 32 vCPUs (AMD EPYC, Intel Xeon).", "a search for a fragment's poses with the learned potential PET-MAD (149 atoms): 615 s on 16 vCPUs (AMD EPYC).", "a search for a step's saddles with the learned potential PET-MAD, 2 runs (149 to 219 atoms): 2,669 to 6,798 s each on 16 vCPUs (AMD EPYC).", "a search for a fragment's poses among spectators with the learned potential PET-MAD (219 atoms): 2,387 s on 16 vCPUs (Intel Xeon).", "rev-vdW-DF2 search for a saddle and its ends in our DFT code, with the learned potential PET-MAD choosing the steps, 2 runs (219 atoms): 2,229 to 21,498 s each on 16 vCPUs (AMD EPYC, Intel Xeon).", "r²SCAN+rVV10 single point on a slab in our DFT code, with a search for lower electronic states, 3 runs (214 to 219 atoms): 324 to 2,015 s each on 32 vCPUs (AMD EPYC, Intel Xeon).", "optB88-vdW single point on a slab in our DFT code, with a search for lower electronic states, 3 runs (214 to 219 atoms): 90 to 463 s each on 32 vCPUs (AMD EPYC, Intel Xeon).", "RPBE single point on a slab in our DFT code, with a search for lower electronic states, 3 runs (214 to 219 atoms): 63 to 553 s each on 32 vCPUs (AMD EPYC, Intel Xeon).", "rev-vdW-DF2 single point on a slab in our DFT code, with a search for lower electronic states, 2 runs (214 atoms): 65 to 253 s each on 16 vCPUs (AMD EPYC, Intel Xeon).", "rev-vdW-DF2 relaxation of a held top in our DFT code, with the learned potential PET-MAD choosing the steps (219 atoms): 190 s on 16 vCPUs (AMD EPYC).", "rev-vdW-DF2 force constants of an adsorbate by finite differences in our DFT code (219 atoms): 1,883 s on 16 vCPUs (Intel Xeon)."]}